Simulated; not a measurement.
{"formula": "Cu2CdGeTe4", "space_group": "I-42m", "property": "point defect", "of": {"defect": "Cu on Cd's site"}, "method": {"name": "HSE06 supercell at one k-point, with the atoms held where r²SCAN+rVV10 left them after a search in PBEsol, and corrected for its size", "program": "VASP 6.6.1, with our DFT code for the band gap and the permittivities, and pydefect 0.10.1 for the correction", "known_error": "This sort of defect wasn't checked systematically, but donors' levels deeper than 0.1 eV were 0.3 eV from measured ones on average, and anion vacancies' 0.5 eV."}, "notes": ["Charges from +1 to −3 were calculated, in a supercell of 48 atoms whose images lie 11.4 Å apart. There, at one mean-value k-point, away from Γ, VASP relaxed twelve defect structures with PBEsol, and then, with r²SCAN+rVV10, the best at each charge that the defect held. A relaxation stops, often at its first step in the second functional, once it is predicted to gain under 4 meV more in the first or 8 meV in the second, and that gain is counted. One that runs out of steps may have up to 50 meV left. The size correction (after Kumagai and Oba) uses a static permittivity of 13.0 to 13.9 by axis, from our DFT code's perturbation theory with r²SCAN. That functional gives this crystal a direct gap of only 0.22 eV, so the permittivity is a rough one, from a coarse k-mesh that avoids the points of high symmetry.", "Where Cu has a partly filled d or f shell, its levels are less sure, since its structures and spins are r²SCAN's, and a hybrid too can misplace such a shell.", "Only the nearest neighbours are listed, so longer bonds may be left out.", "A shallow level's depth isn't the hybrid's own, since the model takes its mass and permittivity from the study in r²SCAN.", "The remaining notes are on the crystal's structure and ground state.", "r²SCAN+rVV10 puts Cu's and Ag's filled d levels too high, so such a compound's gap is typically 0.6 to 1.1 eV too narrow, and can close.", "With spin–orbit coupling a gap in r²SCAN+rVV10 is usually too narrow, so it needn't be nearer the real one than the gap without."], "caution": "Some of these results are doubtful; see the notes after them.", "values": {"host_band_gap_eV": 0.68, "stable_charges": [0, -1], "transition_levels": [{"charges": "0/-1", "above_valence_band_eV": 0.04, "below_conduction_band_eV": 0.65, "kind": "shallow acceptor"}]}, "structure": {"cell": {"a": 6.151, "c": 11.914}, "sites": [["Cu", "4d", 0, 0.5, 0.25], ["Cd", "2a", 0, 0, 0], ["Ge", "2b", 0, 0, 0.5], ["Te", "8i", 0.2359, 0.2359, 0.3623]], "relaxed_in": "r²SCAN+rVV10", "starting_structure": "a calculated one from the Materials Project"}, "ground_state": {"method": "r²SCAN+rVV10", "program": "our DFT code", "energy_above_hull_meV_per_atom": 13, "magnetic_order": "none"}, "notes_on_the_results": {"notes": ["VASP then ran HSE06 on two of the defect's structures and on the perfect cell, with the atoms held. Those are the states that were stable in r²SCAN or might become so, and the hybrid hasn't tested any other charge. The valence-band top is the perfect cell's highest level, moved by r²SCAN's step from its k-point to the true top, and the gap of 0.7 eV is HSE06's by our DFT code. Spin–orbit coupling is left out, and may narrow that gap by up to a few tenths of an eV.", "As the Fermi level rises through the gap, the defect's charge goes from 0 to −1. (0/−1) is shallow: no deeper state of its hole was found, and a hydrogen-like model with a calculated band mass of 0.49 free-electron masses binds it by roughly 0.037 eV. No positive state was found to be stable in the gap.", "Counting from the valence-band top, the study from r²SCAN+rVV10's energies, in the same gap, has (0/−1) shallow, about 0.037 eV from the valence-band top by a hydrogen-like model.", "At a charge of −1, it has 4 Te at 2.59 Å, where Cd had 4 Te at 2.82 Å.", "In HSE06 some of the charge is in a band at a charge of 0, so that state is left out.", "These further numbers aren't settled. A state at a charge of 0 isn't counted, since some of the charge is in a band. If it is counted, then by HSE06's own states, at 0 and −1, (0/−1) lies 0.15 eV above the valence-band top. The energy of so spread a hole depends on the cell. At its one k-point, the perfect crystal's highest filled level lies 0.14 eV below the valence-band top, and the hole gains up to 0.10 eV by exchange with itself."]}, "run_times": {"this_property": ["Our DFT code, r²SCAN single point, 2 runs (8 atoms): 18 s (75 k-points) and 19 s (200 k-points) on 4 vCPUs (Intel Xeon).", "Our DFT code, r²SCAN single point with band energies, 5 runs (8 atoms): from 10 s (5×5×5 k-mesh, bands at 7 k-points) to 24 s (75 k-points, bands at 4 k-points) on 4 vCPUs, summing to 88 s.", "Our DFT code, HSE06 single point with band energies, 2 runs (8 atoms, 75 k-points): 49 s (bands at 3 k-points) and 61 s (bands at 1 k-point) on 16 vCPUs.", "Our DFT code, HSE06 single point (8 atoms, 75 k-points): 29 s on 16 vCPUs (AMD EPYC).", "Our DFT code, r²SCAN DFPT permittivity and Born charges with their ground state (8 atoms, 32 k-points): 5.6 min on 4 vCPUs (AMD EPYC 9R45).", "Our DFT code, r²SCAN DFPT Γ-point phonons with their ground state (8 atoms, 32 k-points): 66 min on 4 vCPUs (AMD EPYC 7R43).", "pydefect, finite-size charge corrections, 12 runs: 2 to 3 s each on 4 vCPUs, summing to 29 s.", "Its runs, timed or not, include those on the perfect crystal, and the semilocal search for the defect's structures."]}}